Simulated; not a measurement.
{"formula": "CsGdTeSe", "space_group": "P6_3mc", "property": "effective masses", "method": {"name": "r²SCAN+rVV10 without spin–orbit coupling or phonons, as the bare bands' conductivity masses, averaged over each edge's carriers at 300 K", "program": "The DFT code and BoltzTraP2 26.3.1", "known_error": "We have no test on magnets, whose masses depend strongly on the functional."}, "notes": ["A carrier's mass is the harmonic mean over directions.", "The distance to the next band is the least at one k-point, among the states within 0.1 eV of the edge.", "The masses are averaged over magnetic domains.", "Spin–orbit coupling on its heavy atoms can change the masses markedly.", "The moments are held in their order, which a real crystal may have lost at 300 K. Another order, even of nearly the same energy, can halve or double a heavy mass.", "Values are capped at 50 mₑ. A heavier mass is only rough, and the interpolation's noise can make it far too light.", "The remaining notes are on the crystal's structure and ground state.", "The gap in r²SCAN+rVV10 is typically 20 to 30% too narrow, by our tests.", "With spin–orbit coupling a gap in r²SCAN+rVV10 is usually too narrow, so it needn't be nearer the real one than the gap without.", "r²SCAN+rVV10 can choose the wrong magnetic order, or give one to a crystal that really has none."], "structure": {"cell": {"a": 4.385, "c": 17.203}, "sites": [["Cs", "2b", "1/3", "2/3", 0], ["Gd", "2a", 0, 0, 0.2359], ["Te", "2b", "1/3", "2/3", 0.3404], ["Se", "2b", "1/3", "2/3", 0.6496]], "relaxed_in": "r²SCAN+rVV10", "starting_structure": "a calculated one from the Open Quantum Materials Database"}, "values": {"electron_mass_mₑ": 0.58, "electron_masses_by_direction_mₑ": {"in the ab plane": 0.55, "along c": 0.65}, "electron_density_of_states_mass_mₑ": 0.97, "effective_density_of_conduction_states_at_300_K_per_cm3": 2.4e+19, "distance_to_the_next_conduction_band_of_its_spin_eV": 0.0, "hole_mass_mₑ": 0.87, "hole_masses_by_direction_mₑ": {"in the ab plane": 0.58, "along c": "over 50"}, "hole_density_of_states_mass_mₑ": 2.9, "effective_density_of_valence_states_at_300_K_per_cm3": 1.2e+20, "distance_to_the_next_valence_band_of_its_spin_eV": 0.0}, "ground_state": {"method": "r²SCAN+rVV10", "program": "dft", "energy_above_hull_meV_per_atom": 13, "magnetic_order": "antiferromagnetic"}, "notes_on_the_results": {"notes": ["Holes: 0.58 mₑ in the ab plane and 540 along c, with a harmonic mean of 0.87. Their density-of-states mass, with all bands and valleys, is 2.87 mₑ. Two bands of one spin meet at the edge, to within 5 meV.", "The magnetic cell is twice as large as the crystal's primitive cell. That folds the bands, so the next band can be the same one, brought from another wavevector."]}, "run_times": {"this_property": ["r²SCAN+rVV10 single point with band energies, 7 runs (16 atoms, 150 k-points, spin-polarised): from 23 s (bands at 1 k-point) to 6.5 min (bands at 320 k-points) on 16 vCPUs, summing to 20 min.", "BoltzTraP2, band interpolation and Boltzmann transport (16 atoms, 20 bands, 535 irreducible k-points): 16 s on 4 vCPUs (AMD EPYC).", "Together these used 5.4 vCPU-hours."]}}